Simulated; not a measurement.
{"formula": "CaYAuSe3", "space_group": "Cmcm", "property": "Mössbauer parameters", "of": {"nucleus": "197Au"}, "method": {"name": "r²SCAN", "program": "dft", "known_error": "Those of linear gold(I) were 11 to 38% too small, and those of square-planar gold(III) up to 1.9 mm/s off, most of all where the measured one is near zero."}, "notes": ["Spin–orbit coupling is left out, which can move the gradients at and beside Au. In our tests it moved some heavy elements' by next to nothing, and Bi's in Bi₂Se₃ by over half.", "The remaining notes are on the crystal's structure and ground state.", "The gap in r²SCAN is typically 20 to 30% too narrow, by our tests."], "structure": {"cell": {"a": 4.037, "b": 13.502, "c": 10.702}, "sites": [["Ca", "4c", 0, 0.2357, 0.25], ["Y", "4a", 0, 0, 0], ["Au", "4c", 0, 0.5292, 0.25], ["Se", "4c", 0, 0.9002, 0.25], ["Se", "8f", 0, 0.3541, 0.5601]], "relaxed_in": "r²SCAN", "starting_structure": "a calculated one from the Alexandria database"}, "values": {"sites": {"Au": {"isomer_shift_mm_per_s": null, "quadrupole_splitting_mm_per_s": 1.39, "Vzz_1e21_V_per_m2": 12.1, "asymmetry": 0.69, "Vzz_axis": "along a"}}}, "ground_state": {"method": "r²SCAN", "program": "dft", "energy_above_hull_meV_per_atom": 97, "magnetic_order": "none"}, "notes_on_the_results": {"notes": ["The parameters are for atoms at rest. Velocities are for the γ ray of 77.3 keV. The splitting has the sign of eQVzz, for the ground level's tabulated quadrupole moment Q of +547 mb (Stone, IAEA, INDC(NDS)-0833, 2021).", "At Au the isomer shift comes out as −0.76 mm/s.", "By Löwdin's projections in the DFT code, Au's d orbitals hold 9.72 electrons, and dxy + dx²−y² − (dxz + dyz)/2 − dz² is −0.02, with z along the axis of Vzz. These counts move charge from anions to cations, so they compare only between sites with like neighbours, and to about 0.03 electron. A positive imbalance makes Vzz more positive, but uneven p orbitals, which aren't counted, often outweigh it.", "The isomer shift is against a source in Pt, from the density at the nucleus by a straight line that is fitted to the measured shifts of 12 sites. It misses those by nearly a fifth of their range, so the shift isn't given as a value."]}, "run_times": {"this_property": ["r²SCAN single point with electric field gradients (12 atoms, 144 k-points): 47 s on 4 vCPUs (Intel Xeon).", "r²SCAN single point (12 atoms, 144 k-points): 53 s on 4 vCPUs (Intel Xeon).", "Together these used 6.7 vCPU-minutes."]}}